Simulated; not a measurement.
{"film": "amorphous In–Ga–Zn oxide (In:Ga:Zn = 1:3:2)", "defect": "one H in an oxygen vacancy", "method": "Plane-wave PAW DFT in VASP 6.6.1, with the potentials In_d, Ga_d_GW, Zn, O and H, at 450 eV, in a periodic amorphous cell of about 72 metal atoms, made self-consistent at the one k-point (¼, ¼, ¼). Each run begins with a rough one in PBEsol, which in a charged cell gives a BRMIX warning, as it starts from neutral atoms. Every run is a single point at a structure that r²SCAN relaxed in our DFT code, in a cell that a learned potential had quenched. A defect's structure is a minimum from a search about one site. It needn't be the lowest there, nor its charge the stable one. The cell has one defect for about 100 O, and a uniform background cancels any charge. Its O are matched to the perfect film's by the least movement, which also names any vacant site, and a distance from the defect is from the nearest of that site and its H. r²SCAN and LAK are meta-GGAs, and HSE06 is a screened hybrid. A quadrupole coupling, as NMR sees it, is C_Q = eQV_zz/h, where V_zz is the largest principal value in size of the electric field gradient at the nucleus, with the atoms at rest and no spin. η is that tensor's asymmetry, from 0 to 1, and near 1 the sign of C_Q means little. Q is 2.85783 for ²H, −25.58 for ¹⁷O, 772 for ¹¹⁵In, 107 for ⁷¹Ga and 122 for ⁶⁷Zn, in mb (Pyykkö, Mol. Phys. 116, 1328, 2018), the last good to 8%. The cores are frozen, so their polarisation is left out. The atoms described are any H, any hydroxyl's O, the nearest metal to any H on metal and, where electrons are trapped, the nearby metal or pair of metals whose spheres gain most s electrons in r²SCAN. Beside an H, those must also match the metals that hold the electrons in our DFT code. If that leaves no O or no metal, the most changed one is added, which is that within 4 Å whose 1s level the defect moves most, up or down. In, Ga and Zn count as bonded to O within 2.65, 2.35 and 2.5 Å, and to H within 2.45, 2.2 and 2.25, and H to O within 1.3.", "film's_making": "The film is modelled by 8 cubic, periodic and stoichiometric cells of 168 atoms, with no surface and no hydrogen of their own. A learned potential cooled each from a melt, at 10 K/ps from 1,900 to 700 K, at no pressure. r²SCAN relaxed the cells to zero pressure, though a cube keeps a shear stress of about 1 GPa, and aged them: it put a vacancy (neutral, and +2) or a proton at each O, or a hydride beside each metal atom, relaxed, undid that and relaxed again, and kept any form that was over 0.04 eV lower with no O–O or metal–metal bond. A wider search can still find lower ones. A sputtered or ALD film isn't made so, and its structure may differ.", "known_errors": "Against PySCF's r²SCAN with all electrons in 11 small molecules, the gradients at In, Ga and Zn were on average 10 to 12% too small with the usual potentials, and 2 to 4% with semicore ones, which free the next s and p shells. With either they were about 4% too small at O, and 3% too large at H. In four cells of amorphous InGaZnO₄, semicore potentials raised In's by 10%, Ga's by 9% and Zn's by 4%. No value here is corrected for that. In five defects' cells with the usual potentials, a cutoff of 600 eV or four k-points moved an element's in r²SCAN by under 1% on average. No larger cell was tried, and no second code has repeated a film.", "lab_check": "Against seven measured couplings of Zn, Ga and O in crystalline oxides and hydroxides, r²SCAN's median miss was 20%, which misses our bar of 15%, LAK's 20% and HSE06's 18%. r²SCAN's were 20 to 26% too small at three Ga, 43% at the one Zn, and up to 17% too large at three O. With semicore potentials, which we tried afterwards, its median miss was 18%. We found none at In or H, or in a film.", "series": "Quadrupole couplings: single H atoms in oxygen vacancies in amorphous In–Ga–Zn oxide (In:Ga:Zn = 1:3:2)", "cell": {"name": "cell 5, site 123", "atoms_with_no_defect": "In12 Ga36 Zn24 O96", "side_Å": 12.89, "film's_density_g/cm³": 5.48}, "charge": "+1", "hydrogen_is": "H on metal", "metals_about_the_vacant_site_in_the_perfect_film": "InGa2", "atoms_within_4_Å_of_the_defect_or_described_below,_by_their_numbers_in_this_cell,_xyz_in_Å": "the vacant site: 0.15 0.11 -0.04; H 167: 0.00 0.00 0.00; Ga 15: 0.15 -1.62 -0.53; In 3: -1.30 0.04 1.53; O 74: -0.83 -2.12 1.08; O 127: -1.80 1.87 0.57; O 126: 1.77 -2.04 0.60; O 113: 1.35 -1.49 -1.96; O 125: -1.37 -1.82 -1.62; Ga 17: 2.81 -0.52 0.57; O 142: 2.32 0.75 1.81; Ga 18: -2.65 -0.48 -1.57; O 165: -1.97 1.11 -2.21; O 118: 0.29 2.90 -1.54; Ga 34: -1.49 2.69 -1.12; O 144: -0.06 0.40 3.22; Zn 65: 2.19 0.06 -2.72; O 128: 3.39 0.34 -0.95; O 82: -3.53 -0.32 0.02; Zn 64: 0.93 -2.88 2.38; Ga 35: 1.72 0.02 3.48; O 147: 0.78 0.93 -3.89", "nuclei": [{"nucleus": "²H of atom 167", "is": "an H on metal", "neighbours_(and_how_many_O_each_metal_has)": "Ga at 1.71 Å (4 O), In at 2.00 Å (4 O); nearest O at 2.52 and 2.66 Å", "C_Q_MHz": {"r²SCAN": 0.042, "LAK": 0.044, "HSE06": 0.044}, "η": {"r²SCAN": 0.63, "LAK": 0.62, "HSE06": 0.62}}, {"nucleus": "¹⁷O of atom 118", "is": "the most changed O within 4 Å", "neighbours_(and_how_many_O_each_metal_has)": "Ga at 1.83 Å (4 O), Ga at 1.84 Å (5 O), Zn at 1.98 Å (4 O)", "from_the_defect_Å": 3.17, "in_the_perfect_film": "Ga at 1.80 Å (4 O), Ga at 1.85 Å (4 O), Zn at 1.96 Å (4 O)", "moved_from_there_Å": 0.09, "in_the_perfect_film_in_r²SCAN": {"C_Q_MHz": 5.46, "η": 0.47}, "C_Q_MHz": {"r²SCAN": -3.91, "LAK": -3.66, "HSE06": -4.1}, "η": {"r²SCAN": 1.0, "LAK": 0.98, "HSE06": 0.99}}, {"nucleus": "⁷¹Ga of atom 15", "is": "the nearest metal to an H on metal", "neighbours": "O at 1.88, 1.88, 1.95 and 2.02 Å; H at 1.71 Å; nearest metal In at 3.01 Å", "from_the_defect_Å": 1.71, "in_the_perfect_film": "O at 1.89, 1.89, 1.89, 1.96 and 2.03 Å; nearest metal Ga at 3.04 Å", "moved_from_there_Å": 0.1, "in_the_perfect_film_in_r²SCAN": {"C_Q_MHz": 19.6, "η": 0.33}, "C_Q_MHz": {"r²SCAN": 25.1, "LAK": 24.9, "HSE06": 25.9}, "η": {"r²SCAN": 0.31, "LAK": 0.33, "HSE06": 0.32}}], "other_atoms_within_4_Å": {"columns": "the atom (and its neighbours), its distance from the defect in Å, C_Q in MHz in the perfect film in r²SCAN, the same here in r²SCAN, LAK and HSE06, and η here in r²SCAN", "rows": ["In 3 (4 O and 1 H, was 5 O) 2.00 -124 -140 -137 -145 0.76", "O 74 (InGa2Zn) 2.52 3.83 3.60 3.42 3.74 0.61", "O 127 (In2Ga) 2.66 5.79 6.16 5.70 6.41 0.72", "O 126 (Ga2Zn2) 2.76 -2.42 -2.25 -2.19 -2.35 0.79", "O 113 (Ga2Zn) 2.78 4.81 5.29 4.98 5.46 0.28", "O 125 (Ga3) 2.79 5.03 5.14 4.76 5.36 0.16", "Ga 17 (4 O) 2.81 11.9 -10.1 -10.3 -10.8 0.56", "O 142 (Ga3) 2.92 5.54 5.11 4.75 5.27 0.30", "Ga 18 (4 O) 3.12 16.3 17.3 17.3 17.9 0.29", "O 165 (Ga3Zn, was Ga2Zn) 3.16 3.98 -3.81 -3.65 -3.94 0.93", "Ga 34 (5 O, was 4 O) 3.24 -13.5 -11.1 -11.1 -11.4 0.51", "O 144 (InGaZn) 3.24 5.56 5.87 5.37 6.11 0.59", "Zn 65 (4 O) 3.37 22.0 20.9 21.3 21.1 0.34", "O 128 (InGaZn2) 3.37 -2.89 -2.93 -2.78 -3.05 0.65", "O 82 (Ga2Zn) 3.54 4.02 4.17 4.00 4.32 0.27", "Zn 64 (5 O) 3.85 19.2 15.7 16.1 15.9 0.73", "Ga 35 (4 O) 3.85 16.5 18.3 18.6 19.1 0.87", "O 147 (GaZn3) 3.99 2.79 3.02 2.88 3.09 0.33"]}, "run_times": ["r²SCAN ground state, with core levels and field gradients, in VASP, 2 runs (168 atoms): 414 to 504 s each on 16 vCPUs (AMD EPYC, Intel Xeon).", "LAK ground state, with core levels and field gradients, in VASP (168 atoms): 974 s on 16 vCPUs (AMD EPYC).", "HSE06 ground state, with core levels and field gradients, in VASP (168 atoms): 4,337 s on 16 vCPUs (AMD EPYC)."]}